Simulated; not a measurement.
{"formula": "LiBiB2O5", "space_group": "C2/c", "property": "electric field gradients and quadrupole couplings", "method": {"name": "r²SCAN", "program": "dft", "known_error": "In our tests on 74 crystals, 83 quadrupole couplings of various elements lay typically 10% from the measured ones, and within 25% four times in five, though small ones can be far off."}, "notes": ["The gradients are for atoms at rest. Vzz is the tensor's principal value of largest size. A coupling is the size of eQVzz/h, for the isotope's tabulated quadrupole moment Q (Stone, IAEA, INDC(NDS)-0833, 2021, and for Bi arXiv:2503.19488). A site's number counts its element's sites in the structure's order. The gradients are calculated with harder PAW data than usual, which can change the gradients at elements other than Bi by about a tenth.", "Spin–orbit coupling is left out, which can move the gradients at and beside Bi. In our tests it moved some heavy elements' by next to nothing, and Bi's in Bi₂Se₃ by over half.", "The remaining notes are on the crystal's structure and ground state.", "With spin–orbit coupling a gap in r²SCAN is usually too narrow, so it needn't be nearer the real one than the gap without."], "caution": "The crystal's structure or ground state is in some doubt; see the notes after the results.", "structure": {"cell": {"a": 7.492, "b": 9.655, "c": 6.361, "beta": 111.02}, "sites": [["Li", "4e", 0, 0.0887, 0.25], ["Bi", "4e", 0, 0.7568, 0.25], ["B", "8f", 0.1581, 0.3741, 0.2384], ["O", "4e", 0, 0.4466, 0.25], ["O", "8f", 0.1369, 0.2427, 0.1512], ["O", "8f", 0.1648, 0.0672, 0.691]], "relaxed_in": "r²SCAN", "starting_structure": "a calculated one from the Alexandria database"}, "values": {"sites": {"Li": {"Vzz_1e21_V_per_m2": 0.24, "asymmetry": 0.1, "isotope": "7Li", "quadrupole_coupling_size_MHz": 0.228, "highest_NQR_line_MHz": 0.114}, "Bi": {"Vzz_1e21_V_per_m2": -36.4, "asymmetry": 0.56, "Vzz_axis": "along b", "isotope": "209Bi", "quadrupole_coupling_size_MHz": 371, "highest_NQR_line_MHz": 60.2}, "B": {"Vzz_1e21_V_per_m2": 3.11, "asymmetry": 0.25, "isotope": "11B", "quadrupole_coupling_size_MHz": 3.05, "highest_NQR_line_MHz": 1.54}, "O1": {"Vzz_1e21_V_per_m2": 8.17, "asymmetry": 0.03, "isotope": "17O", "quadrupole_coupling_size_MHz": 5.05, "highest_NQR_line_MHz": 1.52}, "O2": {"Vzz_1e21_V_per_m2": -6.07, "asymmetry": 0.55, "isotope": "17O", "quadrupole_coupling_size_MHz": 3.76, "highest_NQR_line_MHz": 1.07}, "O3": {"Vzz_1e21_V_per_m2": 4.44, "asymmetry": 0.31, "isotope": "17O", "quadrupole_coupling_size_MHz": 2.75, "highest_NQR_line_MHz": 0.809}}}, "ground_state": {"method": "r²SCAN", "program": "dft", "energy_above_hull_meV_per_atom": 53, "magnetic_order": "none"}, "notes_on_the_results": {"notes": ["By Löwdin's projections, Bi's p orbital along the axis of Vzz holds 0.57 electrons, and the two across it 0.47 each on average. These counts move charge from anions to cations, so they compare only between sites with like neighbours, and to about 0.03 electron. In our tests an imbalance of under 0.2 electron followed the gradient poorly.", "The remaining notes are on the crystal's structure and ground state.", "Another structure of this formula, one from the Materials Project in space group P2_1/c, lies 9 meV per atom below the crystal.", "Without spin–orbit coupling, a wide gap in r²SCAN of an oxide of Bi is typically within about 10% of the measured edge of absorption."]}, "run_times": {"this_property": ["r²SCAN single point with electric field gradients (18 atoms, 180 k-points, 800 eV cutoff): 25 s on 16 vCPUs (Intel Xeon).", "r²SCAN single point (18 atoms, 180 k-points): 9 s on 16 vCPUs (Intel Xeon).", "Together these used 9.1 vCPU-minutes."]}}